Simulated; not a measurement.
{"formula": "SrCuSb2", "space_group": "P4/nmm", "property": "optical response and colour of a metal", "method": {"name": "r²SCAN+rVV10", "program": "dft", "known_error": "In our tests on 21 metals, its reflectance near 633 nm missed the measured one by 4 percentage points in the median, but by 19 to 28 in copper, TiN and AuAl₂, and in an earlier test by 38 in VN."}, "notes": ["The spectrum is that of independent particles, without local fields or spin–orbit coupling. The free electrons' damping isn't calculated, but taken as 0.1 eV. The transitions between bands are smeared by 0.1 eV, and their lifetimes, which would smooth peaks and dips, are left out.", "r²SCAN+rVV10 puts the filled d bands of Cu too high, so any transitions from them begin too low, in a true metal by some tenths of an eV.", "The lowest plasmon is taken as the first energy at which ε₁ rises through zero with an ε₂ under 2, or under 5 if that zero is sharp. The strongest peak of energy loss can lie far higher."], "values": {"unscreened_plasma_energy_of_free_electrons_eV": 4.92, "least_unscreened_plasma_energy_over_polarisations_eV": 1.83, "polarisation_of_plasmon_and_onset": "across c", "lowest_plasmon_eV": 2.48, "interband_onset_eV": null, "width_of_clear_window_above_plasmon_eV": 0.0, "reflectance_percent": {"450 nm": 23, "550 nm": 45, "633 nm": 59, "650 nm": 61}, "permittivity_at_633_nm": {"ε1": -1.2, "ε2": 4.2}, "dip_in_reflectance": {"wavelength_nm": 480, "reflectance_percent": 19}, "interband_ε2": {"0.5 eV": 34, "0.75 eV": 28, "1 eV": 14, "1.25 eV": 7.1, "1.5 eV": 3.5, "2 eV": 4.3, "3 eV": 7.7, "5 eV": 8.0}, "plasmonic_quality_−ε1/ε2_at_633_nm": 0.29, "colour_CIELAB": {"L*": 73, "a*": 10, "b*": 29, "C*": 31}, "sunlight_absorbed_by_an_opaque_piece_percent": 41, "daylight_through_a_10_nm_film_percent": 59, "width_of_hyperbolic_range_eV": 0.67, "absorption_of_a_small_sphere_in_water_um2_per_um3": {"400 to 700 nm": 25, "700 to 1350 nm": 5.5}, "mean_interband_ε2_from_800_to_2500_nm": 16}, "structure": {"origin_choice": 2, "cell": {"a": 4.4, "c": 10.706}, "sites": [["Sr", "2c", 0.25, 0.25, 0.2466], ["Cu", "2a", 0.75, 0.25, 0], ["Sb", "2b", 0.75, 0.25, 0.5], ["Sb", "2c", 0.25, 0.25, 0.8693]], "relaxed_in": "r²SCAN+rVV10", "starting_structure": "a calculated one from the Alexandria database"}, "ground_state": {"method": "r²SCAN+rVV10", "program": "dft", "energy_above_hull_meV_per_atom": 26, "magnetic_order": "none"}, "notes_on_the_results": {"notes": ["A reflectance is a flat surface's at normal incidence, and the colour is that of its mirror reflection in daylight. They and ε are means over polarisations. The film is free-standing, and the sunlight is AM1.5G. The sphere is far smaller than the wavelength, and a value for a range is a mean over photon energy. The dip is the lowest clear local minimum from 390 to 750 nm, and its place is only rough.", "The crystal is so anisotropic that the film is calculated from the whole tensor of ε, and not from its mean. The film's value is the daylight that passes through flat grains which are much wider than the wavelength, averaged over all their orientations, for unpolarised light that falls face on. A single crystal 10 nm thick would pass 54 to 68%, depending on its orientation. A film whose grains are far smaller than its thickness would pass 58%, by Bruggeman's effective medium. We haven't tested either model of the grains against a measured film, and grains of a size between them can give a value outside both.", "The free electrons' plasma energy is 4.92 eV (5.9 across c and 1.8 along c). The plasmon is given for light polarised across c, where the crystal conducts best. With the transitions between bands, the lowest plasmon lies at 2.48 eV, where that polarisation's ε₁ rises through zero and ε₂, with the free electrons' part, is 2.9. With such a loss a zero counts only if its width is under a fifth of its energy, and this one's width is 0.43 eV. By axis, the lowest plasmons are: 2.48 eV across c and none under 8 eV (a zero at 0.43 eV is too damped) along c.", "Up to 8 eV, the mean ε₂ of the transitions between bands has local peaks of 4.6 at 2.1 eV and 13 at 3.3 eV. For light polarised across c, the ε₂ of the transitions between bands is already over 1 at 0.3 eV, the lowest energy that is looked at, so no onset is given. It is over 1 at the plasmon, so no clear window, in which it would stay under 1, opens there.", "At 633 nm, by axis, ε is −6.9 + 3.8i across c and 10 + 5.0i along c. Depending on the polarisation, it reflects 73% across c and 31% along c, a contrast of 42 points.", "Between 0.5 and 5 eV, a small sphere of it in water absorbs with its most prominent peak at 2.23 eV, where its cross-section for each volume is 56 μm² per μm³ and ε is −3.3 + 3.0i for the polarisation that absorbs most. By 5 eV that cross-section has risen further, to 70. The sphere's plasmon needs ε₁ near −3.5 and a small ε₂.", "From 1.47 eV to 2.14 eV the crystal is hyperbolic: ε₁ is negative for one polarisation and positive for another, and in both larger in size than ε₂. The loss matters least at 1.74 eV, where ε is −12 + 3.6i across c and 7.0 + 2.2i along c. Its lower end is set by the positive ε₁, and just beyond it ε is 2.8 + 2.8i along c. Its upper end is set by the positive ε₁, and just beyond it ε is 7.5 + 7.6i along c."]}, "run_times": {"this_property": ["r²SCAN+rVV10 single point with independent-particle optics (8 atoms, 294 k-points, 147-point k-mesh for the optics, 128 bands, k·p interpolation between the k-points): 59 s on 4 vCPUs (AMD EPYC)."]}}